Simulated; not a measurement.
{"formula": "SrNi3", "space_group": "Cmcm", "property": "magnetic ground state among collinear orders", "method": {"name": "r²SCAN", "program": "dft", "known_error": "On metals of V to Ni other than oxides and halides in our tests, it told rightly whether a magnet has a net moment or is an antiferromagnet in 82 of 96, made strong magnets' net moments 14% too large on average, and gave moments to 13 of 22 that have no magnetic order. Its competing phases and elements may have used any of our builds. Put on one zero, their energies agreed within 0.13 meV per atom in nine of ten, but about one magnetic run in fifty ended in another state."}, "notes": ["The moments are spins alone, and a site's is that within a sphere whose radius is about 0.4 of its atom's shortest bond.", "A label such as Ni1 counts that element's sites, in the structure's order.", "Plain r²SCAN's moments in the antiferromagnetic metals that we tested were about right where the measured ones are large, but 1 to 2 μB too high where those are about 2 μB or less. Plain r²SCAN also gives moments, small or large, to many metals that have no magnetic order."], "caution": "Some of these results are doubtful; see the notes after them.", "values": {"magnetic_order": "antiferromagnetic", "kind_of_order_is_decided_in_this_method": false, "net_moment_μB_per_formula_unit": 0.0, "site_moments_μB": {"Ni1": [0.54, -0.54], "Ni2": [0.51, -0.51]}, "list_of_orders": [{"order": "the ground state's order (spins opposed in all of the Ni2–Ni2 pairs at 4.45 Å and none at 4.47 Å)", "energy_meV_per_magnetic_atom": -1.2}, {"order": "parallel spins", "energy_meV_per_magnetic_atom": 0}, {"order": "no moments", "energy_meV_per_magnetic_atom": 17.1}]}, "structure": {"cell": {"a": 3.915, "b": 10.612, "c": 6.946}, "sites": [["Sr", "4c", 0, 0.0418, 0.25], ["Ni", "4c", 0, 0.7692, 0.25], ["Ni", "8f", 0, 0.296, 0.072]], "relaxed_in": "r²SCAN", "starting_structure": "a calculated one from the Alexandria database"}, "ground_state": {"method": "r²SCAN", "program": "dft", "energy_above_hull_meV_per_atom": 65}, "notes_on_the_results": {"notes": ["By their coarse meshes of k-points, the list's energies can be several meV off.", "Another structure of this formula, one from Alexandria in space group P6_3/mmc, lies 38 meV per atom below the crystal.", "The magnetic order is undecided, since the lowest states are too close to rank with confidence. One of them has a net moment of 1.1 μB per formula unit, and the values are for another. Spins are parallel out to 4.10 Å, and opposed in all of the Ni2–Ni2 pairs at 4.44 Å and in none at 4.47 Å. The spins form alternating (010) layers, 5.3 Å apart.", "This is the lowest state found from 23 collinear starts. The list's distances and energies, per Ni, are from rougher runs with fewer k-points, on the structure relaxed from parallel spins. With the two compared states relaxed and with the full k-points, this state lies 2.1 meV per Ni below parallel spins."]}}